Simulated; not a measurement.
{"formula": "MgH2", "space_group": "P4_2/mnm", "property": "relaxed structure and ground state", "method": {"name": "BEEF-vdW", "program": "VASP 6.6.1", "in_general": "The crystal is relaxed with density functional theory in VASP, a plane-wave PAW code, using BEEF-vdW, a nonlocal van der Waals functional that was trained on molecules, solids and surfaces, with spin. DFT starts from a learned potential's guess (PET-MAD or PET-OMat) where that lies near the starting structure, and from the starting structure too where the guess goes far. A few collinear magnetic orders are tried wherever a moment survives, and the relaxation keeps the starting symmetry unless such an order lowers it. All this is at 0 K, for perfectly ordered crystals, without zero-point energy, spin–orbit coupling or a Hubbard U. VASP gives the energies, forces and stresses, and our own optimiser moves the atoms and the cell, with the stress corrected for the finite cutoff."}, "structure": {"cell": {"a": 4.546, "c": 3.02}, "sites": [["Mg", "2a", 0, 0, 0], ["H", "4f", 0.3042, 0.3042, 0]], "relaxed_in": "BEEF-vdW", "starting_structure": "a measured one from the Crystallography Open Database", "before_relaxation": {"space_group": "P4_2/mnm", "cell": {"a": 4.517, "c": 3.021}, "sites": [["Mg", "2a", 0, 0, 0], ["H", "4f", 0.306, 0.306, 0]]}}, "values": {"volume_Å3_per_atom": 10.4, "density_g_per_cm3": 1.4, "formation_energy_eV_per_atom": -0.2, "band_gap_eV": 4.17, "least_direct_gap_eV": 4.92, "magnetic_order": "none"}, "measured": ["Measured at an unlisted temperature: a = 4.517 Å and c = 3.021 Å (Ellinger et al., Journal of the American Chemical Society 77, 2647, 1955; COD 4124639). The relaxed volume is 1.2% larger. In the measured cell, the relaxed fractional coordinates put every atom within 0.02 Å of its measured place."], "notes_on_the_results": {"notes": ["Relaxed MgH₂: space group P4_2/mnm, 6 atoms in the primitive cell, 10.40 Å³ per atom, 1.40 g/cm³", "Neighbours: Mg has 6 H (2 at 1.96 and 4 at 1.97 Å) [MgH₆ octahedron, angles 80 to 100°]. H has 3 Mg (1 at 1.96 and 2 at 1.97 Å). The shortest Mg–Mg distance is 3.02 Å.", "Formation energy: −0.200 eV per atom, from hcp Mg (space group P6_3/mmc) and H₂ molecules.", "Magnetism: no moments survive from a start with parallel spins.", "Band gap (BEEF-vdW): 4.17 eV, indirect, from a point near k = (0.17, 0.14, 0.09) to a point near k = (0.4, 0.4, 0.5). The least direct gap is 4.92 eV, at a point near k = (0.36, 0.36, 0.5). Here k is in the reciprocal axes of the conventional cell."]}, "run_times": {"this_calculation": ["VASP, BEEF-vdW single point, 2 runs (6 atoms): 16 s (72 k-points, spin-polarised, light settings) and 16 s (300 k-points) on 16 vCPUs (AMD EPYC).", "The learned potential PET-OMat, finite-difference Hessian to precondition DFT's relaxation, 2 runs (6 atoms): 10 to 17 s each on 4 vCPUs.", "VASP, BEEF-vdW relaxation, 2 runs (6 atoms, 3 steps): 25 s (72 k-points) and 36 s (300 k-points) on 16 vCPUs.", "VASP, BEEF-vdW single point with band energies (6 atoms, 144 k-points, bands at 151 k-points): 37 s on 16 vCPUs (Intel Xeon).", "Together these used 36 vCPU-minutes."]}}